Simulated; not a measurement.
{"material": "amorphous Si₀.₅Sm₀.₅O₁.₂₇N₀.₃₂ on Si₃Ge", "family": "amorphous insulators on silicon, germanium and other cubic channels", "design": {"channel": "Si3Ge", "host": "Si", "guest": "Sm", "share": 0.5, "nitrogen": 0.2}, "what": "band alignment of amorphous Si₀.₅Sm₀.₅O₁.₂₇N₀.₃₂ and Si₃Ge(001), as the mean of 10 stacks", "method": "A stack is periodic, with two abrupt interfaces on Si₃Ge(001), and has no native oxide, interlayer, hydrogen or fixed charge. The insulator has just enough extra anions to take the electrons of the faces' cut bonds. The channel is an unstrained, ordered cell of eight atoms, and not a random alloy. The insulator was melted and quenched between the faces by the learned potential PET-MAD, with every mass set to 25 u, under restraints that keep the channel whole, its back bonds free of anions, the anions apart and the film unpolarised. Then r²SCAN relaxed it for up to about eight steps at one k-point, with the channel's inner planes held, and lined up the two sides by the potentials at their atoms. The insulator's edges are medians over 6 cells of the glass alone, which PET-MAD quenched and r²SCAN relaxed. They are from PBE0 with 1/ε∞ of exact exchange, in one snapshot of PET-MAD's zero-point and 300 K vibrations. The channel's edges are HSE06's at r²SCAN's lattice, with the valence edge raised as spin–orbit coupling raises r²SCAN's. The code is our DFT code, but for the channel's lattice and spin–orbit shift and the glass's ε∞, which are VASP's. The optical permittivity is from r²SCAN in VASP.", "check_against_measurements": {"summary": "This method failed its check, against internal photoemission from one group on 12 channels and photoemission from seven groups on silicon. Between channels, a change in the insulator's conduction edge over the channel's valence edge was 0.68 eV off (root mean square), where 0.5 was allowed and predicting no change gives 0.70. A change of insulator was 0.69 eV off for electrons, against 0.64, and 0.87 for holes, against 0.92. Without silica, both were about twice as far off as predicting no change. Against internal photoemission, the conduction edges of insulators other than silica lay 0.5 eV too low on silicon, on average, and 0.5 eV too high on germanium. Barriers for holes were 0.7 eV too high on average, and Al₂O₃'s and HfO₂'s on silicon 0.9 to 2.3 eV too high. Nine of the alloy channels weren't compared, SiGe among them. The channel's gap, which the barrier for electrons subtracts, is unchecked, as are the density, the permittivity and the bonds.", "properties": {}}, "known_limit": "Where our DFT code holds a lanthanide's 4f shell in the core, it uses pslibrary's PAW files with an added f projector. That projector was set by agreement with VASP, so a repeat in VASP isn't wholly independent.", "caveats": ["The potential feels no long-range field, and it sets where the ions near the interface end up, and so the interface's dipole. Melting eight pairs again in r²SCAN moved their mean barriers by up to 0.7 eV, and the standard errors leave that out.", "A stack has a gap if r²SCAN gives it over 0.3 eV at its one k-point. The others are averaged in, and the mean is unsound if they are the majority.", "The learned potential treated Sm as Y. DFT has Sm with its 4f shell in the core, so the edges leave out any 4f levels.", "By our own rule, a cell is partly crystallised if its cations' strongest Bragg peak is over half a perfect crystal's. Glassy ones have 0.15 to 0.4 of it, and some lie between.", "The hybrid's gaps of these glasses can miss those of real films by about 2 eV either way. Silica's is 9.9 eV against a measured 8.9 (Afanas'ev and Stesmans, 2000)."], "against_photoemission": "This very pair wasn't compared. In the check's Si₀.₅₇Hf₀.₄₃O₁.₂₆N₀.₄₉ on Si, the insulator's conduction edge over the channel's valence edge is 0.38 eV above one group's measured value, and the barrier for holes is 0.60 eV above one group's measured value. Nitrogen moves the valence edge, and this design may miss by another amount.", "percent_of_stacks_with_a_gap": 50.0, "channel_gap_ev": 0.915, "values": {"electron_barrier_ev": 2.366, "hole_barrier_ev": 2.153, "insulator_gap_ev": 5.434, "density_g_cm3": 5.088, "optical_permittivity": 3.436}, "standard_errors_of_sampling": {"electron_barrier_ev": 0.227, "hole_barrier_ev": 0.276, "insulator_gap_ev": 0.195, "density_g_cm3": 0.044, "optical_permittivity": 0.026}, "standard_deviation_between_stacks_ev": 0.692, "with_the_glass_edges_from": {"r2scan": {"electron_barrier_ev": 1.605, "hole_barrier_ev": 1.072}, "hse06": {"electron_barrier_ev": 1.92, "hole_barrier_ev": 1.635}, "dielectric_dependent_pbe0_at_rest": {"electron_barrier_ev": 2.373, "hole_barrier_ev": 2.239}}, "partly_crystallised_but_counted_with_the_rest": {"stacks": "0 of 10", "cells_of_the_glass": "0 of 6"}, "definitions": "The barrier for holes is the channel's valence edge less the insulator's, and that for electrons is the insulator's conduction edge less the channel's. By our own rule, the glass's valence edge passes over one filled level for every 20 anions, which in oxides usually puts it 0.2 to 0.7 eV under the highest, and with nitrogen can put it further. Its conduction edge passes over up to as many empty levels that are spread over fewer than ten atoms.", "run_times": ["r²SCAN and HSE06 on the channel's crystal in our DFT code (8 atoms): 120 s on 16 vCPUs (Intel Xeon).", "melt, quench and vibrations of the glass with PET-MAD, 6 runs (109 atoms): 1,698 to 2,359 s each on 4 vCPUs (AMD EPYC).", "r²SCAN relaxation of the glass in our DFT code, 6 runs (109 atoms): 157 to 579 s each on 16 vCPUs (AMD EPYC, Intel Xeon).", "levels of the glass in our DFT code, once with HSE06 and twice with dielectric-dependent PBE0, 6 runs (109 atoms): 177 to 545 s each on 16 vCPUs (AMD EPYC, Intel Xeon).", "melt and quench of the insulator on the channel with PET-MAD, 10 runs (227 atoms): 694 to 3,083 s each on 16 vCPUs (AMD EPYC, Intel Xeon).", "r²SCAN relaxation of the stack in our DFT code, 10 runs (227 atoms): 159 to 442 s each on 16 vCPUs (AMD EPYC, Intel Xeon)."]}